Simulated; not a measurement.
{"formula": "In2ClF", "space_group": "P2_1/m", "property": "relaxed structure and formation energy", "method": {"name": "r²SCAN+rVV10", "program": "dft", "known_error": "On crystals of molecules or chains in our tests, it missed measured formation enthalpies by 0.07 eV per atom and volumes by 3% on average. Its competing phases and elements may have used any of our builds. Put on one zero, their energies agreed within 0.13 meV per atom in nine of ten, but about one magnetic run in fifty ended in another state."}, "notes": ["A learned potential took the relaxation's first steps, and DFT finished it. No distortion of lower symmetry was looked for, except any that an order of spins or orbitals brings, so the crystal may be unstable against one.", "The hull is built from a list of measured and predicted phases of these elements, in the same method. Most of those were relaxed by a learned potential and then loosely by DFT, which in a few left the potential's cell as it was.", "A label such as In1 counts that element's sites, in the structure's order.", "The formation energy is relative to fcc In, Cl₂ molecules and F₂ molecules.", "Our list of phases has no other structure of this formula, so none was compared."], "caution": "Some of these results are doubtful; see the notes after them.", "structure": {"cell": {"a": 6.403, "b": 3.94, "c": 7.513, "beta": 93.86}, "sites": [["In", "2e", 0.0532, 0.25, 0.1883], ["In", "2e", 0.3838, 0.25, 0.7822], ["Cl", "2e", 0.7719, 0.25, 0.5865], ["F", "2e", 0.4064, 0.25, 0.1141]], "relaxed_in": "r²SCAN+rVV10", "before_relaxation": {"source": "a calculated one from the Alexandria database", "space_group": "P2_1/m", "cell": {"a": 6.727, "b": 4.092, "c": 7.76, "beta": 94.37}, "sites": [["In", "2e", 0.069, 0.25, 0.1976], ["In", "2e", 0.3887, 0.25, 0.7824], ["Cl", "2e", 0.7707, 0.25, 0.5825], ["F", "2e", 0.4023, 0.25, 0.1165]]}}, "values": {"formation_energy_eV_per_atom": -1.411, "energy_above_hull_meV_per_atom": 41, "cohesive_energy_eV_per_atom": 3.28, "band_gap_eV": 0.18, "gap_is_direct": false, "least_direct_gap_eV": 1.06, "density_g_per_cm3": 4.99, "volume_Å3_per_atom": 23.64, "magnetic_order": "none", "dimensions_of_bonding": 1, "is_polar": false, "nearest_neighbours_Å": {"In–F": 2.37, "In–Cl": 2.78}, "neighbours": {"In1": "1 F at 2.37 Å and 2 Cl at 2.78 Å [distorted InFCl₂ trigonal pyramid]", "In2": "3 F (2 at 2.48 and 1 at 2.49 Å) and 1 Cl at 2.97 Å [InF₃Cl, all to one side, with angles of 72, 73, 105 and 120°; 2 more Cl at 3.49 Å]", "Cl": "3 In (2 at 2.78 and 1 at 2.97 Å)", "F": "4 In (1 at 2.37, 2 at 2.48 and 1 at 2.49 Å)"}, "shortest_distances_of_other_pairs_Å": {"In–In": 3.44}, "lowest_mixture_of_other_formulas": [{"formula": "In7Cl9", "space_group": "Pa-3", "share_of_atoms": 0.444, "formation_energy_eV_per_atom": -1.137, "structure_is_from": "the Materials Project"}, {"formula": "InF3", "space_group": "Pnma", "share_of_atoms": 0.333, "formation_energy_eV_per_atom": -2.841, "structure_is_by_analogy": true}, {"formula": "In", "share_of_atoms": 0.222}], "energy_above_that_mixture_meV_per_atom": 41}, "notes_on_the_results": {"notes": ["With a gap as narrow as this crystal's, r²SCAN+rVV10 can put the wrong valley lowest, as it does in Ge.", "Through its 2 Cl and 1 F, In1 shares edges with 2 In, and corners with 3 In (In–F/Cl–In 90 to 104°). Through its 1 Cl and 3 F, In2 shares edges with 4 In, and corners with 3 In (In–F–In 104 to 105°).", "The strongest bonds, judged by their lengths, form chains, and the shortest contact between those is In–In at 3.44 Å.", "The InF₃ in the mixture lies 9 meV per atom below a measured form, which is in space group R-3c (COD 1535574).", "The relaxed crystal is itself among the listed phases, one from Alexandria.", "No moments survive from a start with parallel spins.", "The band gap is indirect, from the zone-boundary point k = (0, 0, 0.5) to a point near k = (0.49, 0.43, −0.5). The least direct gap lies at a point near k = (0.05, 0, −0.39). Here k is in the reciprocal axes of the conventional cell.", "In r²SCAN+rVV10, a gap as narrow as this crystal's is often half the real one, or less."]}, "run_times": {"relaxation_and_ground_state": ["The learned potential PET-MAD, first guess at the structure, which DFT may not use (8 atoms): 13 s on 4 vCPUs (AMD EPYC).", "r²SCAN+rVV10 single point (8 atoms, 48 k-points, spin-polarised): 15 s on 4 vCPUs (Intel Xeon).", "r²SCAN+rVV10 relaxation, 2 runs (8 atoms): 10 s (96 k-points, 10 steps) and 21 s (210 k-points, 6 steps) on 16 vCPUs.", "r²SCAN+rVV10 single point with band energies (8 atoms, 120 k-points, bands at 210 k-points): 9 s on 16 vCPUs (Intel Xeon).", "r²SCAN+rVV10 single point with band energies, 2 runs (8 atoms, 120 k-points): 14 s (bands at 31 k-points) and 15 s (bands at 37 k-points) on 4 vCPUs (Intel Xeon).", "Together these used 14 vCPU-minutes."]}}